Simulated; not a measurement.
{"formula": "Ti15TaO32", "space_group": "P-4m2", "property": "orbital make-up of the electronic states", "method": {"name": "r²SCAN+U (U = 1.4 eV on Ti), with Löwdin's projections of the states", "program": "our DFT code", "known_error": "In our tests on eleven compounds of Cr to Ni, VASP's U, which acts on other orbitals than our DFT code's, gave the d states 1 to 9 points more of the valence edge, in one made the lowest empty state another band's, and moved the d states' centre up by up to 0.4 eV and the anion's p down by up to 0.6 in the five where those were compared, while another choice of orbitals often changes a share by 10 to 60% of itself."}, "notes": ["Our DFT code projects the states on free atoms' orbitals, made orthogonal by Löwdin's method, and our own script averages over energy, so counts and shares are approximate.", "A shell's centre is the mean energy of the middle 80% of its filled states, over all its element's atoms, and its marks are the means around their 10% and 90% points. Its count includes its share of the bonds, so a formally empty shell has one too.", "What a shell has below the lowest energy that is counted, as in the 2s bands of N, O and F, is left out, so its count can be short.", "Energies are from the Fermi level, and states are counted down to −12 eV. A shell may have gaps between its marks, so its centre is a mean and needn't be a level. Weight in a distant band can pull a mark far out, and the centre too.", "The U lowers the filled states of the shell that it acts on and raises the empty ones, so these figures depend on its size.", "Densities of states are of both spins, and are converged to about 5%, except beside narrow peaks and in dips. Those at the Fermi level are averaged over about 0.1 eV, so beside a steep edge they take in its tail.", "The rest of the states lies in shells that aren't named, such as most elements' outer s, or in no orbital, as between the atoms. Most metals' empty p shells aren't projected on, so their neighbours' counts and shares take in part of that weight.", "These states are calculated without spin–orbit coupling, which would split Ta 5d."], "caution": "The crystal's structure or ground state is in some doubt; see the notes after the results.", "values": {"filled_shells": {"Ti 3d": {"electrons_per_atom": 1.9, "centre_eV": -6.31, "lower_mark_eV": -7.6, "upper_mark_eV": -4.1}, "Ta 5d": {"electrons_per_atom": 2.3, "centre_eV": -7.24, "lower_mark_eV": -8.3, "upper_mark_eV": -5.0}, "O 2p": {"electrons_per_atom": 4.9, "centre_eV": -5.54, "lower_mark_eV": -7.5, "upper_mark_eV": -3.7}}, "states_at_the_fermi_level_per_eV_per_atom": 0.099, "mean_states_per_eV_per_atom_in_ranges_from_the_fermi_level": {"−1.5 to 0 eV": 0.014, "−0.3 to 0 eV": 0.062, "0 to 0.3 eV": 0.19, "0 to 1.5 eV": 1.01}, "shares_at_the_fermi_level_percent": {"Ti 3d": 92, "O 2p": 5, "Ta 5d": 3, "the rest": 1}, "states_at_the_fermi_level_per_eV_per_atom_of_its_element": {"Ti 3d": 0.29, "Ta 5d": 0.12, "O 2p": 0.008}}, "structure": {"cell": {"a": 7.603, "c": 9.606}, "sites": [["Ti", "1a", 0, 0, 0], ["Ti", "2g", 0, 0.5, 0.0018], ["Ti", "4i", 0.2478, 0.2478, 0.5], ["Ti", "4j", 0.2492, 0, 0.7506], ["Ti", "4k", 0.2456, 0.5, 0.7428], ["Ta", "1b", 0.5, 0.5, 0], ["O", "2e", 0, 0, 0.207], ["O", "2f", 0.5, 0.5, 0.2091], ["O", "2g", 0, 0.5, 0.2064], ["O", "2g", 0, 0.5, 0.7915], ["O", "4j", 0.2496, 0, 0.5424], ["O", "4j", 0.2504, 0, 0.9575], ["O", "4k", 0.2491, 0.5, 0.9565], ["O", "4k", 0.2489, 0.5, 0.5418], ["O", "8l", 0.2497, 0.2497, 0.7068]], "relaxed_in": "r²SCAN+U (U = 1.4 eV on Ti)", "starting_structure": "a guess, made by putting other elements into another crystal's structure, and relaxing or resizing it with learned potentials"}, "ground_state": {"method": "r²SCAN+U", "program": "our DFT code", "energy_above_hull_meV_per_atom": 1, "magnetic_order": "none"}, "notes_on_the_results": {"notes": ["Within 1.5 eV of the Fermi level the density of states, per eV and atom and averaged over about 0.1 eV, is highest (2.09) at +1.05 eV. It stays above half of that from +0.48 to +1.23 eV. Unaveraged, it is under 0.002, as in a gap or a very light band, from about −3.18 to −0.43 eV.", "The remaining notes are on the crystal's structure and ground state.", "The ground state's Fermi level lies about 0.4 eV above a gap of about 2.8 eV, with 1 electron between them for every 48 atoms. A functional without exact exchange, or a high symmetry, can spread out a carrier that the real crystal traps.", "The crystal comes out as a metal with its U, which suits insulators: a U favours moments, and an order of charges or orbitals that would open a gap can be missed."]}, "run_times": {"this_property": ["Our DFT code, r²SCAN+U single point with density of states (48 atoms, 100 k-points, 567-point k-mesh for the density of states): 3.2 min on 16 vCPUs (AMD EPYC)."]}}